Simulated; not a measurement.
{"formula": "MnCoP6", "space_group": "C2/m", "property": "electric field gradients and quadrupole couplings", "method": {"name": "r²SCAN", "program": "dft", "known_error": "In our tests on 74 crystals, none a known magnet or with a U, 83 quadrupole couplings lay typically 10% from the measured ones, but small ones can be far off, and in four salts with nearly degenerate d orbitals Fe's Mössbauer splittings were mostly 1.6 to 3 times too large."}, "notes": ["The gradients are for atoms at rest. Vzz is the tensor's principal value of largest size. A coupling is the size of eQVzz/h, for the isotope's tabulated quadrupole moment Q (Stone, IAEA, INDC(NDS)-0833, 2021). A site's number counts its element's sites in the structure's order.", "At Mn, P1, P2, P3 and P4, a coarser mesh of k-points may change the gradient by up to a quarter, or by 0.04 × 10²¹ V/m² where it is small.", "The gradients are those of the magnetic state, whose order, uneven filling of the orbitals or slight distortion can give a site a gradient or an asymmetry that the structure's symmetry forbids. Where it makes a site's atoms differ, the largest is given. An NQR line leaves out the hyperfine field of that order, which would split it.", "The remaining notes are on the crystal's structure and ground state.", "r²SCAN puts the magnetic metals Cr, Fe and Co too low in energy beside many of their compounds, so one that has been made can seem unstable, most of all where that element is among its competing phases.", "r²SCAN can give a metal moments that are too large, or that the real one lacks, and can choose the wrong order."], "caution": "Some of these results are doubtful; see the notes after them.", "values": {"sites": {"Mn": {"Vzz_1e21_V_per_m2": 3.83, "asymmetry": 0.33, "isotope": "55Mn", "quadrupole_coupling_size_MHz": 30.5, "highest_NQR_line_MHz": 8.97}, "Co": {"Vzz_1e21_V_per_m2": -2.23, "asymmetry": 0.17, "Vzz_axis": "at 62° to its shortest bond (to P)", "isotope": "59Co", "quadrupole_coupling_size_MHz": 22.7, "highest_NQR_line_MHz": 4.85}, "P1": {"Vzz_1e21_V_per_m2": -6.21, "asymmetry": 0.84}, "P2": {"Vzz_1e21_V_per_m2": -5.58, "asymmetry": 0.94}, "P3": {"Vzz_1e21_V_per_m2": -6.1, "asymmetry": 0.86}, "P4": {"Vzz_1e21_V_per_m2": -6.3, "asymmetry": 0.76}}}, "structure": {"cell": {"a": 10.991, "b": 7.777, "c": 7.865, "beta": 134.49}, "sites": [["Mn", "4e", 0.25, 0.25, 0], ["Co", "4f", 0.25, 0.25, 0.5], ["P", "4i", 0.1429, 0, 0.7824], ["P", "4i", 0.1529, 0, 0.5081], ["P", "8j", 0.0067, 0.357, 0.3592], ["P", "8j", 0.1427, 0.1499, 0.1493]], "relaxed_in": "r²SCAN", "starting_structure": "a calculated one from the Alexandria database"}, "ground_state": {"method": "r²SCAN", "program": "dft", "energy_above_hull_meV_per_atom": 63, "magnetic_order": "ferromagnetic"}, "notes_on_the_results": {"notes": ["By Löwdin's projections, Co's d orbitals hold 7.94 electrons, and dxy + dx²−y² − (dxz + dyz)/2 − dz² is −0.12, with z along the axis of Vzz. These counts move charge from anions to cations, so they compare only between sites with like neighbours, and to about 0.03 electron. A positive imbalance makes Vzz more positive, but uneven p orbitals, which aren't counted, often outweigh it.", "Where the asymmetry is near 1, Vzz's sign and axis say little."]}, "run_times": {"this_property": ["r²SCAN single point with electric field gradients, 2 runs (16 atoms, spin-polarised): 92 s (448 k-points) and 2.4 min (768 k-points) on 16 vCPUs (Intel Xeon).", "r²SCAN single point (16 atoms, 480 k-points, spin-polarised): 1.8 min on 16 vCPUs (Intel Xeon).", "Together these used 92 vCPU-minutes."]}}